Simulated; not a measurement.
{"material": "amorphous Si₆₈H₂₀N₁₂ at 2.154 g/cm³", "nominal_atomic_percent": {"H": 20.0, "N": 12.0, "Si": 68.0}, "how_its_cells_were_made": "Learned potentials (NEPs) cooled 6 melts of about 116 atoms (starting temperature 2900 to 3300 K) at 6.3 to 28 K/ps, at the stated density. Of several coolings of each, the amorphous one of lowest energy was annealed by the learned potential PET-MAD. The amorphous ones were 6 from NEP89. VASP, in r²SCAN+rVV10 without spin, then relaxed each glass's atoms at 0 K. Springs hindered gas molecules from forming while it was hot. The density is an input. So fast a quench leaves far more dangling bonds than a real film has, and the composition may really crystallise or unmix.", "cell": "Number 5 of 6. One cell's values scatter about the glass's.", "atoms_in_the_cell": {"H": 22, "N": 14, "Si": 77}, "structure": {"method": "A learned potential's quench, last relaxed in r²SCAN+rVV10 by our DFT code.", "cubic_cell_side_angstrom": 12.244, "positions_angstrom": {"H": [[10.33, 8.65, 3.59], [11.92, 11.78, 5.06], [11.76, 11.07, 6.78], [7.35, 8.59, 11.53], [8.83, 7.15, 2.49], [3.91, 8.64, 8.49], [9.85, 11.27, 9.52], [9.56, 2.47, 9.38], [10.42, 2.56, 5.27], [0.11, 5.82, 5.0], [11.27, 10.62, 3.08], [11.82, 11.29, 8.44], [10.24, 9.28, 7.97], [8.4, 8.26, 9.11], [8.66, 10.25, 12.0], [8.28, 6.96, 12.12], [11.86, 8.05, 5.07], [9.31, 3.18, 2.97], [9.7, 11.55, 3.96], [10.01, 8.24, 10.66], [1.49, 8.89, 2.67], [8.98, 10.55, 2.13]], "N": [[2.7, 10.38, 6.85], [11.38, 6.45, 2.53], [0.05, 10.94, 7.63], [1.9, 9.99, 9.41], [11.83, 3.79, 3.59], [10.82, 4.15, 1.08], [10.37, 8.64, 0.97], [0.05, 9.25, 11.34], [11.39, 6.39, 11.84], [10.9, 11.37, 0.44], [1.06, 8.23, 7.25], [1.38, 7.19, 9.84], [11.09, 1.49, 2.05], [2.8, 8.23, 11.6]], "Si": [[8.32, 7.67, 5.97], [0.16, 11.32, 3.73], [0.21, 3.03, 7.53], [11.82, 5.56, 1.09], [0.48, 1.06, 2.58], [6.35, 6.27, 6.05], [5.65, 12.09, 12.18], [6.14, 8.66, 10.66], [1.67, 1.73, 6.27], [4.37, 7.47, 5.62], [10.78, 6.14, 8.43], [8.63, 1.91, 12.17], [0.06, 10.96, 11.75], [2.99, 6.01, 2.79], [4.92, 7.26, 2.04], [7.22, 5.01, 4.24], [10.22, 2.53, 6.76], [6.4, 5.41, 2.04], [5.36, 8.77, 3.87], [11.06, 5.16, 10.56], [6.7, 2.82, 4.74], [0.1, 1.29, 11.11], [1.88, 5.35, 0.82], [6.1, 6.49, 9.6], [11.03, 8.08, 11.72], [10.2, 7.73, 2.43], [5.35, 3.58, 0.93], [2.69, 11.55, 9.69], [1.54, 8.78, 10.55], [1.06, 2.83, 4.0], [1.81, 9.72, 3.89], [6.81, 1.84, 6.87], [1.34, 9.84, 7.78], [0.89, 6.77, 8.23], [9.37, 4.71, 7.17], [3.03, 3.29, 0.55], [4.39, 2.72, 4.76], [6.07, 10.26, 6.95], [7.83, 5.58, 0.2], [8.78, 0.57, 6.81], [4.14, 10.72, 1.02], [4.41, 2.14, 8.98], [4.97, 12.16, 9.91], [7.11, 5.11, 7.95], [10.7, 3.11, 2.45], [6.65, 1.55, 1.16], [1.06, 8.11, 5.48], [1.69, 1.4, 0.62], [9.29, 5.73, 5.03], [8.33, 1.75, 9.88], [7.32, 9.59, 5.05], [2.94, 3.37, 10.34], [2.5, 6.58, 11.1], [3.47, 3.09, 6.93], [4.03, 9.21, 7.11], [4.13, 5.38, 10.01], [3.93, 10.6, 3.38], [6.18, 4.53, 11.11], [2.91, 12.1, 7.23], [8.58, 11.85, 8.97], [10.65, 0.88, 0.47], [1.8, 4.86, 6.98], [0.51, 3.34, 9.9], [5.2, 0.12, 6.54], [3.11, 3.7, 3.13], [11.37, 5.44, 3.98], [2.33, 11.64, 12.05], [8.41, 11.7, 4.66], [6.6, 10.57, 9.2], [2.4, 6.29, 5.06], [9.58, 4.07, 12.09], [9.41, 8.04, 8.03], [4.76, 0.38, 4.28], [9.66, 10.22, 0.86], [4.35, 8.61, 0.05], [6.91, 0.89, 3.44], [6.56, 3.07, 9.01]]}}, "density": {"method": "It's an input.", "g_per_cm3": 2.15}, "pressure": {"method": "The static pressure at that density, in r²SCAN+rVV10 by our DFT code.", "known_error": "It was within 1.5 GPa of VASP's in 19 films. It depends on the quench, and isn't a prediction of a deposited film's stress.", "gpa": -0.8}, "thermal_conductivity": {"method": "Calculated by the harmonic theory of Allen and Feldman, in r²SCAN+rVV10 without spin, by our plane-wave PAW DFT code. That relaxed the cell's atoms again at its volume, to 0.003 eV/Å, and found its force constants by perturbation theory, at 500 eV and the k-point (¼, ¼, ¼). They were interpolated to 4×4×4 wavevectors. The long-ranged forces of the Born charges are left out in this cell, where the filled and empty levels at that k-point, which may be a defect's, lie within 0.5 eV, and the levels there are smeared by 0.05 eV. A mode's diffusivity sums its couplings to the others by the heat flux, and we gave that sum's delta function a Gaussian's standard deviation of 1.2 meV, which is four spacings of the lower half of the modes. The modes have Bose–Einstein statistics, and the structure is frozen at every temperature. Anharmonicity, the long free paths of sound waves, any electrons' heat and a film's interfaces are left out.", "known_error": "It failed its check, and can read far too low. For 17 films of silicon nitride, silicon and carbon at room temperature, it gave a median 0.7 of the measured value, and 0.4 to 1.0 for eight in ten. It told them apart no better than one constant does. Hydrogenated silicon came out at a third of the measured value, and a bulk diamond-like carbon at under a tenth. Three carbon films read 0.8 to 1.5 at room temperature, and 0.4 to 0.9 at 100 K.", "at_300_k_w_per_m_k": 0.626, "along_x_y_and_z_at_300_k_w_per_m_k": [0.508, 0.752, 0.618], "by_temperature_w_per_m_k": {"100 K": 0.369, "150 K": 0.487, "200 K": 0.557, "250 K": 0.599, "300 K": 0.626, "400 K": 0.657, "500 K": 0.673, "600 K": 0.682}}, "run_times": ["r²SCAN+rVV10 relaxation, perturbation theory and Allen–Feldman sums in our DFT code (113 atoms): 1,808 s on 16 vCPUs (Intel Xeon)."]}